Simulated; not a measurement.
{"formula": "Sr2ZrRh4Sb3", "space_group": "P-4m2", "property": "orbital make-up of the electronic states", "method": {"name": "r²SCAN, with Löwdin's projections of the states", "program": "our DFT code", "known_error": "In our tests on 61 crystals, our DFT code and VASP agreed within 0.05 eV on a centre and 1 point on a share nine times in ten, but another choice of orbitals often changes a share by 10 to 60% of itself, and typically moves a centre by 0.1 eV, or by 0.3 for an early metal's d and 0.7 for a metal's p."}, "notes": ["Our DFT code projects the states on free atoms' orbitals, made orthogonal by Löwdin's method, and our own script averages over energy, so counts and shares are approximate.", "A shell's centre is the mean energy of the middle 80% of its filled states, over all its element's atoms, and its marks are the means around their 10% and 90% points. Its count includes its share of the bonds, so a formally empty shell has one too.", "Energies are from the Fermi level, and states are counted down to −12 eV, or −17 for Zr 4d, Sb 5s and Sb 5p. A shell may have gaps between its marks, so its centre is a mean and needn't be a level. Weight in a distant band can pull a mark far out, and the centre too.", "Densities of states are of both spins, and are converged to about 5%, except beside narrow peaks and in dips. Those at the Fermi level are averaged over about 0.1 eV, so beside a steep edge they take in its tail.", "The rest of the states lies in shells that aren't named, such as most elements' outer s, or in no orbital, as between the atoms. Most metals' empty p shells aren't projected on, so their neighbours' counts and shares take in part of that weight.", "The empty d shell of Sr is projected on for the shares, and not for the counts.", "The d shell of Sr is wide enough to take in part of the neighbours' states, so its weight at the Fermi level can be too high.", "These states are calculated without spin–orbit coupling, which would split Sb 5p."], "values": {"filled_shells": {"Zr 4d": {"electrons_per_atom": 3.0, "centre_eV": -2.5, "lower_mark_eV": -5.3, "upper_mark_eV": -0.3}, "Rh 4d": {"electrons_per_atom": 8.6, "centre_eV": -2.63, "lower_mark_eV": -4.4, "upper_mark_eV": -1.2}, "Sb 5s": {"electrons_per_atom": 1.6, "centre_eV": -10.27, "lower_mark_eV": -10.7, "upper_mark_eV": -6.6}, "Sb 5p": {"electrons_per_atom": 3.7, "centre_eV": -3.73, "lower_mark_eV": -5.2, "upper_mark_eV": -0.8}}, "states_at_the_fermi_level_per_eV_per_atom": 0.52, "mean_states_per_eV_per_atom_in_ranges_from_the_fermi_level": {"−1.5 to 0 eV": 0.54, "−0.3 to 0 eV": 0.58, "0 to 0.3 eV": 0.72, "0 to 1.5 eV": 0.51}, "shares_at_the_fermi_level_percent": {"Rh 4d": 34, "Sb 5p": 20, "Zr 4d": 20, "Sr 4d": 13, "Sb 5s": 2, "the rest": 11}, "states_at_the_fermi_level_per_eV_per_atom_of_its_element": {"Sr 4d": 0.35, "Zr 4d": 1.01, "Rh 4d": 0.44, "Sb 5s": 0.032, "Sb 5p": 0.35}}, "structure": {"cell": {"a": 4.4, "c": 11.299}, "sites": [["Sr", "2g", 0, 0.5, 0.2586], ["Zr", "1a", 0, 0, 0], ["Rh", "1c", 0.5, 0.5, 0.5], ["Rh", "1d", 0, 0, 0.5], ["Rh", "2g", 0, 0.5, 0.8636], ["Sb", "1b", 0.5, 0.5, 0], ["Sb", "2g", 0, 0.5, 0.63]], "relaxed_in": "r²SCAN", "starting_structure": "a calculated one from the Alexandria database"}, "ground_state": {"method": "r²SCAN", "program": "our DFT code", "energy_above_hull_meV_per_atom": 91, "magnetic_order": "none"}, "notes_on_the_results": {"notes": ["Within 1.5 eV of the Fermi level the density of states, per eV and atom and averaged over about 0.1 eV, is highest (0.83) at +0.25 eV. Within 1.5 eV of the Fermi level it is lowest (0.26) at the upper end of that range."]}, "run_times": {"this_property": ["Our DFT code, r²SCAN single point with density of states, 2 runs (10 atoms, 256 k-points, 1,350-point k-mesh for the density of states): 43 to 71 s each on 16 vCPUs (Intel Xeon).", "Of these, the runs added for the analysis of the shells (methods run: r²SCAN) used 11 vCPU-minutes.", "Of these, the runs added for the analysis of the Fermi level (methods run: r²SCAN) used 19 vCPU-minutes.", "A calculation may also rest on runs that weren't added for it."]}}